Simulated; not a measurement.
{"formula": "Zr3Ni2Pt2As4", "space_group": "Pm", "property": "relaxed structure and formation energy", "method": {"name": "r²SCAN", "program": "our DFT code", "known_error": "On compounds other than oxides and halides in our tests, it missed measured formation enthalpies by 0.06 eV per atom and volumes by 1.6% on average. Its competing phases and elements may have used any of our builds. Put on one zero, their energies agreed within 0.13 meV per atom in nine of ten, but about one magnetic run in fifty ended in another state."}, "notes": ["A learned potential took the relaxation's first steps, and DFT finished it. No distortion of lower symmetry was looked for, except any that an order of spins or orbitals brings, so the crystal may be unstable against one.", "The values with spin–orbit coupling rest on a further run, with no atom moved. All the others leave it out. In our tests on six compounds, our DFT code and VASP differed by 0.01 eV per atom on average in the coupling's effect on the formation energy.", "The hull is built from a list of measured and predicted phases of these elements, in the same method. Most of those were relaxed by a learned potential and then loosely by DFT, which in a few left the potential's cell as it was.", "In our tests the cohesive energies of 22 transition metals missed by 0.4 eV per atom on average, and a compound carries its elements' errors in proportion.", "A label such as Zr1 counts that element's sites, in the structure's order.", "Our list of phases has no other structure of this formula, so none was compared."], "caution": "Some of these results are doubtful; see the notes after them.", "values": {"formation_energy_eV_per_atom": -0.901, "energy_above_hull_meV_per_atom": 78, "cohesive_energy_eV_per_atom": 5.38, "band_gap_eV": 0.0, "states_at_fermi_level_per_eV_per_atom": 0.26, "unenhanced_sommerfeld_coefficient_mJ_per_K2_per_mol_of_atoms": 0.6, "density_g_per_cm3": 9.48, "volume_Å3_per_atom": 17.21, "magnetic_order": "none", "formation_energy_with_spin_orbit_eV_per_atom": -0.89, "band_gap_with_spin_orbit_eV": 0.0, "states_at_fermi_level_with_spin_orbit_per_eV_per_atom": 0.26, "dimensions_of_bonding": 3, "is_polar": true, "nearest_neighbours_Å": {"Ni–As": 2.35, "Pt–As": 2.47, "Zr–As": 2.63, "Zr–Ni": 2.77}, "neighbours": {"Zr1": "5 As (1 at 2.63, 2 at 2.74 and 2 at 2.75 Å), 3 Pt (2 at 3.00 and 1 at 3.04 Å), 3 Ni (1 at 3.13 and 2 at 3.22 Å) and 2 Zr at 3.33 and 3.52 Å", "Zr2": "5 As (2 at 2.73, 2 at 2.92 and 1 at 2.94 Å), 3 Ni (1 at 2.80 and 2 at 2.92 Å), 3 Pt (2 at 2.88 and 1 at 3.15 Å) and 4 Zr (1 at 3.33, 2 at 3.42 and 1 at 3.52 Å) [1 more As at 3.60 Å]", "Zr3": "3 Ni (1 at 2.77 and 2 at 2.91 Å), 5 As (2 at 2.79 and 3 at 2.86 Å), 3 Pt (2 at 2.93 and 1 at 3.02 Å) and 2 Zr at 3.42 Å [1 more As at 3.47 Å]", "Ni1": "4 As (2 at 2.35, 1 at 2.38 and 1 at 2.45 Å), 2 Ni at 2.64 Å and 4 Zr (1 at 2.80, 2 at 2.91 and 1 at 3.13 Å) [NiAs₄ tetrahedron, angles 106 to 114°]", "Ni2": "4 As (1 at 2.40 and 3 at 2.41 Å), 2 Ni at 2.64 Å and 5 Zr (1 at 2.77, 2 at 2.92 and 2 at 3.22 Å) [NiAs₄ tetrahedron, angles 106 to 113°]", "Pt1": "4 As (1 at 2.47, 2 at 2.60 and 1 at 2.62 Å), 4 Zr (2 at 2.93, 1 at 3.04 and 1 at 3.15 Å) and 2 Pt at 3.07 Å", "Pt2": "4 As (2 at 2.55, 1 at 2.65 and 1 at 2.81 Å), 5 Zr (2 at 2.88, 2 at 3.00 and 1 at 3.02 Å) and 2 Pt at 3.07 Å", "As1": "1 Ni at 2.38 Å, 3 Pt (2 at 2.55 and 1 at 2.62 Å) and 3 Zr (2 at 2.79 and 1 at 2.94 Å)", "As2": "3 Ni (2 at 2.41 and 1 at 2.45 Å), 1 Pt at 2.47 Å and 3 Zr (1 at 2.63 and 2 at 2.86 Å)", "As3": "3 Ni (2 at 2.35 and 1 at 2.40 Å), 1 Pt at 2.65 Å and 4 Zr (2 at 2.74 and 2 at 2.92 Å)", "As4": "1 Ni at 2.41 Å, 3 Pt (2 at 2.60 and 1 at 2.81 Å) and 5 Zr (2 at 2.73, 2 at 2.75 and 1 at 2.86 Å)"}, "lowest_mixture_of_other_formulas": [{"formula": "Zr2NiAs2", "space_group": "P6_3/mmc", "share_of_atoms": 0.404, "formation_energy_eV_per_atom": -1.142, "structure_is_from": "the Materials Project"}, {"formula": "Zr2Ni3As3", "space_group": "Pnma", "share_of_atoms": 0.269, "formation_energy_eV_per_atom": -0.861, "structure_is_from": "OQMD"}, {"formula": "ZrPt3", "space_group": "P6_3/mmc", "share_of_atoms": 0.175, "formation_energy_eV_per_atom": -1.119, "structure_is_from": "the Materials Project"}, {"formula": "PtAs2", "space_group": "Pa-3", "share_of_atoms": 0.151, "formation_energy_eV_per_atom": -0.592, "structure_is_from": "the Materials Project"}], "energy_above_that_mixture_meV_per_atom": 78}, "structure": {"cell": {"a": 6.569, "b": 3.883, "c": 7.421, "beta": 90.42}, "sites": [["Zr", "1a", 0, 0, 0], ["Zr", "1a", 0.484, 0, 0.8676], ["Zr", "1b", 0.5519, 0.5, 0.4941], ["Ni", "1a", 0.3961, 0, 0.2359], ["Ni", "1b", 0.6378, 0.5, 0.1286], ["Pt", "1a", 0.8614, 0, 0.6086], ["Pt", "1b", 0.1905, 0.5, 0.7441], ["As", "1a", 0.2492, 0, 0.5288], ["As", "1a", 0.766, 0, 0.2855], ["As", "1b", 0.2742, 0.5, 0.094], ["As", "1b", 0.7733, 0.5, 0.828]], "relaxed_in": "r²SCAN", "before_relaxation": {"source": "a calculated one from the Open Quantum Materials Database", "space_group": "Pm", "cell": {"a": 6.59, "b": 3.898, "c": 7.489, "beta": 90.47}, "sites": [["Zr", "1a", 0, 0, 0], ["Zr", "1a", 0.4843, 0, 0.8652], ["Zr", "1b", 0.5533, 0.5, 0.4942], ["Ni", "1a", 0.3992, 0, 0.2357], ["Ni", "1b", 0.6445, 0.5, 0.1272], ["Pt", "1a", 0.8663, 0, 0.6091], ["Pt", "1b", 0.1867, 0.5, 0.742], ["As", "1a", 0.2513, 0, 0.5279], ["As", "1a", 0.7708, 0, 0.2874], ["As", "1b", 0.2765, 0.5, 0.0926], ["As", "1b", 0.7745, 0.5, 0.826]]}}, "notes_on_the_results": {"notes": ["The states at the Fermi level are averaged over about 0.1 eV. Its bands overlap so little that this average may be what gives it most of them, so they and the Sommerfeld coefficient are only rough.", "Through its 5 As, Zr1 shares edges with 4 Zr, 3 Ni and 3 Pt, and corners with 8 Zr (Zr–As–Zr 130 to 146°), 5 Ni and 3 Pt. Through its 5 As, Zr2 shares edges with 6 Zr, 3 Ni and 3 Pt, and corners with 4 Zr (Zr–As–Zr 130 to 146°), 3 Ni and 5 Pt. Through its 5 As, Zr3 shares edges with 4 Zr, 3 Ni and 3 Pt, and corners with 4 Zr (Zr–As–Zr 132 to 137°), 3 Ni and 5 Pt. Through its 4 As, Ni1 shares edges with 4 Zr and 2 Ni, and corners with 6 Zr, 2 Ni (Ni–As–Ni 112°) and 6 Pt. Through its 4 As, Ni2 shares edges with 5 Zr and 2 Ni, and corners with 5 Zr, 2 Ni (Ni–As–Ni 107°) and 6 Pt. Through its 4 As, Pt1 shares edges with 4 Zr and 2 Pt, and corners with 8 Zr, 6 Ni and 2 Pt (Pt–As–Pt 97°). Through its 4 As, Pt2 shares edges with 5 Zr and 2 Pt, and corners with 5 Zr, 6 Ni and 2 Pt (Pt–As–Pt 99°).", "The formation energy is relative to ω-Zr (lower in r²SCAN than its usual form), ferromagnetic fcc Ni, fcc Pt and black As (not its usual form).", "No lower state came from starting with parallel or opposed spins.", "It has no gap, as the valence and conduction bands overlap, by at least 0.15 eV.", "With spin–orbit coupling it has no gap, as the valence and conduction bands overlap by at least 0.18 eV. Without it there is none, as they overlap by at least 0.15 eV. The two overlaps come from different k-points, so a change in them needn't all be the coupling's."]}, "run_times": {"relaxation_and_ground_state": ["The learned potential PET-OMat, first guess at the structure, which DFT may not use (11 atoms): 11 s on 4 vCPUs (AMD EPYC).", "Our DFT code, r²SCAN single point, 5 runs (11 atoms): from 22 s to 28 s (both of those: 192 k-points, light settings) on 4 vCPUs (AMD EPYC), summing to 2.1 min.", "Our DFT code, r²SCAN single point, 9 runs: from 13 s (11 atoms, 168 k-points, spin-polarised, light settings) to 57 s (22 atoms, 96 k-points, spin-polarised, light settings) on 16 vCPUs (AMD EPYC), summing to 3.9 min.", "Our DFT code, r²SCAN relaxation (11 atoms, 210 k-points, 7 steps): 26 s on 16 vCPUs (AMD EPYC).", "Our DFT code, r²SCAN single point with band energies, 3 runs (11 atoms, 240 k-points): from 14 s (bands at 34 k-points) to 62 s (bands at 1,081 k-points) on 16 vCPUs (AMD EPYC), summing to 1.8 min.", "Our DFT code, r²SCAN single point with density of states (11 atoms, 96 k-points, 768-point k-mesh for the density of states): 19 s on 16 vCPUs (AMD EPYC).", "Our DFT code, r²SCAN+SOC single point with density of states (11 atoms, 96 k-points, 768-point k-mesh for the density of states): 69 s on 16 vCPUs (AMD EPYC).", "Our DFT code, r²SCAN+SOC single point with band energies (11 atoms, 96 k-points, bands at 16 k-points): 31 s on 16 vCPUs (AMD EPYC).", "Together these used 2.3 vCPU-hours."]}}